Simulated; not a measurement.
{"formula": "Na2PtBr6", "space_group": "P2_1/c", "property": "orbital make-up of the electronic states", "method": {"name": "r²SCAN+rVV10, with Löwdin's projections of the states", "program": "our DFT code", "known_error": "In our tests on 61 crystals, our DFT code and VASP agreed within 0.05 eV on a centre and 1 point on a share nine times in ten, but another choice of orbitals often changes a share by 10 to 60% of itself, and typically moves a centre by 0.1 eV, or by 0.3 for an early metal's d and 0.7 for a metal's p."}, "notes": ["Our DFT code projects the states on free atoms' orbitals, made orthogonal by Löwdin's method, and our own script averages over energy, so counts and shares are approximate.", "A shell's centre is the mean energy of the middle 80% of its filled states, over all its element's atoms, and its marks are the means around their 10% and 90% points. Its count includes its share of the bonds, so a formally empty shell has one too.", "Energies are from the valence-band top, and states are counted down to −12 eV, or −17 for Br 4p. A shell may have gaps between its marks, so its centre is a mean and needn't be a level. Weight in a distant band can pull a mark far out, and the centre too.", "The shares of the highest filled and the lowest empty state are means over any states that are degenerate with them. Those within 0.3 eV can differ, since a flatter band nearby can outweigh that state.", "The rest of the states lies in shells that aren't named, such as most elements' outer s, or in no orbital, as between the atoms. Most metals' empty p shells aren't projected on, so their neighbours' counts and shares take in part of that weight.", "These states are calculated without spin–orbit coupling, which would split Br 4p and Pt 5d.", "The remaining notes are on the crystal's structure and ground state.", "In our tests on compounds of Rh, Ir, Pd, Pt or Au with oxygen or a halogen, the gap in r²SCAN+rVV10 was typically 30 to 50% narrower than HSE06's, which may itself be too wide."], "values": {"filled_shells": {"Pt 5d": {"electrons_per_atom": 8.3, "centre_eV": -3.29, "lower_mark_eV": -4.6, "upper_mark_eV": -0.5}, "Br 4p": {"electrons_per_atom": 5.4, "centre_eV": -1.63, "lower_mark_eV": -4.2, "upper_mark_eV": -0.3}}, "shares_within_0.3_eV_of_the_valence_band_top_percent": {"Br 4p": 85, "Pt 5d": 14, "the rest": 1}, "shares_within_0.3_eV_of_the_conduction_band_bottom_percent": {"Br 4p": 60, "Pt 5d": 36, "the rest": 5}, "shares_of_the_highest_filled_state_percent": {"Br 4p": 71, "Pt 5d": 28, "the rest": 1}, "shares_of_the_lowest_empty_state_percent": {"Br 4p": 58, "Pt 5d": 37, "the rest": 5}}, "structure": {"cell": {"a": 6.811, "b": 7.106, "c": 11.907, "beta": 123.91}, "sites": [["Na", "4e", 0.2905, 0.0911, 0.7594], ["Pt", "2a", 0, 0, 0], ["Br", "4e", 0.1309, 0.0158, 0.2409], ["Br", "4e", 0.2296, 0.7045, 0.048], ["Br", "4e", 0.3502, 0.1897, 0.0549]], "relaxed_in": "r²SCAN+rVV10", "starting_structure": "a calculated one from the Alexandria database"}, "ground_state": {"method": "r²SCAN+rVV10", "program": "our DFT code", "energy_above_hull_meV_per_atom": 0, "magnetic_order": "none"}, "run_times": {"this_property": ["Our DFT code, r²SCAN+rVV10 single point with density of states (18 atoms, 48 k-points, 384-point k-mesh for the density of states): 72 s on 16 vCPUs (Intel Xeon)."]}}